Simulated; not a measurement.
{"formula": "Ca2Cu4Al5", "space_group": "Fmmm", "property": "plasma frequency and Fermi velocity", "method": {"name": "r²SCAN", "program": "The DFT code and BoltzTraP2 26.3.1", "known_error": "In our tests on 28 metals, its plasma frequencies missed the measured ones by 13% in the median and were mostly too high, most of all in the magnets Fe and FeSn, at 1.7 and 2.6 times the measured."}, "notes": ["BoltzTraP2 interpolated the bands from 476 irreducible k-points. The sums over the Fermi surface are at 300 K, without spin–orbit coupling. The plasma frequency is Drude's, unscreened. All electrons are taken to have one mean free path λ, which isn't calculated. Correlations that make electrons heavier are left out."], "structure": {"cell": {"a": 5.309, "b": 9.347, "c": 15.757}, "sites": [["Ca", "8i", 0, 0, 0.3682], ["Cu", "16m", 0, 0.1615, 0.1285], ["Al", "4a", 0, 0, 0], ["Al", "8e", 0.25, 0.25, 0], ["Al", "8f", 0.25, 0.25, 0.25]], "relaxed_in": "r²SCAN", "starting_structure": "a calculated one from the Alexandria database"}, "values": {"plasma_frequency_eV": 4.03, "rms_fermi_velocity_1e5_m_per_s": 6.18, "resistivity_times_mean_free_path_1e-16_ohm_m2": 20.1, "lowest_plasma_frequency_eV": 3.32, "highest_plasma_frequency_eV": 4.37, "resistivity_times_mean_free_path_along_best_axis_1e-16_ohm_m2": 17.5, "resistivity_times_mean_free_path_along_worst_axis_1e-16_ohm_m2": 25.2}, "ground_state": {"method": "r²SCAN", "program": "dft", "energy_above_hull_meV_per_atom": 84, "magnetic_order": "none"}, "notes_on_the_results": {"notes": ["The plasma frequency is 4.37 eV along a, 4.30 along b and 3.32 along c, with a root mean square of 4.03. On their own k-mesh, these sums have 0.29 states per eV and atom at the Fermi level.", "The resistivity times λ is 17.5 × 10⁻¹⁶ Ω m² along b, 18.9 along a and 25.2 along c, with a harmonic mean of 20.1."]}, "run_times": {"this_property": ["r²SCAN single point with band energies, 5 runs (11 atoms, 240 k-points): from 12 s (bands at 72 k-points) to 25 s (bands at 320 k-points) on 16 vCPUs (AMD EPYC), summing to 81 s.", "BoltzTraP2, band interpolation and Boltzmann transport, 3 runs (11 atoms): from 5 s (4 bands, 72 irreducible k-points) to 9 s (5 bands, 476 irreducible k-points) on 4 vCPUs, summing to 21 s.", "Together these used 23 vCPU-minutes."]}}